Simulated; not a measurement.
{"formula": "CaNbF6", "space_group": "C2", "property": "magnetic ordering temperature, exchange couplings and magnons", "method": {"name": "r²SCAN fit to collinear orders' energies, with a classical Monte Carlo", "program": "The DFT code and UppASD 6.0.2", "known_error": "On insulators in our tests, it came within a quarter of the measured ordering temperature for 8 of 17, and was mostly too high."}, "notes": ["These values belong to the calculated collinear order, which may well not be the real one, and another order would have others.", "The couplings are from the energies of collinear orders, with the relaxed crystal held. 15 runs were made, in cells of up to 64 atoms. The k-meshes have 24 to 45 points.", "The model leaves out anisotropy, which can hold a collinear order against a small gain.", "The Curie–Weiss temperature is much rougher than an ordering temperature, and can have the wrong sign where couplings compete.", "A coupling's neighbours are the number of such pairs that an atom of its first site has, on average.", "With the same couplings, quantum spins S would have mean-field and Curie–Weiss temperatures (S + 1)/S times as large as these classical ones.", "The remaining notes are on the crystal's structure and ground state.", "r²SCAN can choose the wrong magnetic order, or give one to a crystal that really has none."], "caution": "Some of these results are doubtful; see the notes after them.", "structure": {"cell": {"a": 5.066, "b": 9.508, "c": 5.163, "beta": 90.76}, "sites": [["Ca", "2a", 0, 0, 0], ["Nb", "2b", 0, 0.3267, 0.5], ["F", "4c", 0.1264, 0.175, 0.7331], ["F", "4c", 0.1495, 0.477, 0.7285], ["F", "4c", 0.195, 0.8426, 0.734]], "relaxed_in": "r²SCAN", "starting_structure": "a calculated one from the Alexandria database"}, "values": {"curie_temperature_K": null, "mean_field_temperature_K": 1.1, "curie_weiss_temperature_K": 1.1, "model_keeps_the_order": false, "magnon_bandwidth_meV": null, "mean_spins_with_what_they_induce_μB": {"Nb": 1.0}, "chief_couplings": [{"pair": "Nb–Nb", "distance_Å": 5.07, "neighbours": 2, "J_meV": -0.02}, {"pair": "Nb–Nb", "distance_Å": 5.16, "neighbours": 2, "J_meV": 0.09}, {"pair": "Nb–Nb", "distance_Å": 5.39, "neighbours": 4, "J_meV": 0.03}, {"pair": "Nb–Nb", "distance_Å": 7.19, "neighbours": 2, "J_meV": 0.0}, {"pair": "Nb–Nb", "distance_Å": 7.28, "neighbours": 2, "J_meV": 0.0}, {"pair": "Nb–Nb", "distance_Å": 7.44, "neighbours": 4, "J_meV": 0.0}, {"pair": "Nb–Nb", "distance_Å": 7.48, "neighbours": 4, "J_meV": 0.0}]}, "ground_state": {"method": "r²SCAN", "program": "dft", "energy_above_hull_meV_per_atom": 35, "magnetic_order": "ferromagnetic", "kind_of_order_is_decided_in_this_method": false}, "notes_on_the_results": {"notes": ["They are fitted to E = −Σ J e·e over pairs of unit vectors, so a positive J favours parallel spins. There are 7 couplings, out to 7.5 Å, which take in those of longer bonds. The fit misses the energies by 0.00 meV per spin, where those energies span 0.30 meV per spin.", "All of one atom's couplings add up to: Nb +0.27 meV.", "Cooled in UppASD, the model ends in a spiral with a period of about 35 Å, under 0.01 meV per spin below this order. That gain is 0.3% of the cooled state's energy. In that state the Nb–Nb pairs at 5.07 Å that are parallel in this order have a mean cosine of +0.62, and the Nb–Nb pairs at 5.39 Å that are parallel in this order have a mean cosine of +0.90.", "In a classical Monte Carlo (UppASD) the cooled state orders at 0.55 K, against 1.1 K in mean field. Since that state isn't the collinear order that was calculated, only the mean-field figure, which is nearly the same for both, is given as a value.", "The remaining notes are on the crystal's structure and ground state.", "The crystal's relaxation began in space group P312 with 8 atoms in the primitive cell, and didn't keep that symmetry.", "Another structure of this formula, one built by analogy with a form of CaVF₆, in space group R-3, lies 6 meV per atom below the crystal.", "The magnetic order is undecided, since the lowest states are too close to rank with confidence.", "The gap depends on the order: in r²SCAN and on the same k-points, another state, with opposed spins and no net moment, has a gap that is 0.08 eV wider.", "Without a U, the gap in r²SCAN of a compound with moments on an open d shell can be several times too narrow."]}, "run_times": {"this_property": ["r²SCAN single point, 15 runs (spin-polarised): from 26 s (32 atoms, 45 k-points) to 77 s (64 atoms, 3×3×3 k-mesh) on 16 vCPUs, summing to 13 min.", "UppASD, classical Heisenberg Monte Carlo temperature scan with the model's ground state (4 spins and 40 couplings per cell, supercells of some thousands of spins): 68 s on 16 vCPUs (Intel Xeon).", "Together these used 3.7 vCPU-hours."]}}